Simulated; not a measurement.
{"formula": "Na2MnHf2Te6", "space_group": "C2/m", "property": "band gap", "method": {"name": "HSE06, without phonons or spin–orbit coupling, but for the values that name the coupling", "program": "dft", "known_error": "In our tests on eight chalcogenides of divalent manganese, HSE06 missed the measured gap by 0.3 eV on average, and was about 1 eV too narrow in the one oxide."}, "notes": ["Whether the gap is direct is judged in the zone of the magnetic cell, which is twice as large as the crystal's primitive cell and folds its bands.", "That is with the moments along c, and is only an estimate, since a magnet's band edges may be other states in the two methods.", "The remaining notes are on the crystal's structure and ground state.", "r²SCAN+rVV10 can choose the wrong magnetic order, or give one to a crystal that really has none."], "caution": "The crystal's structure or ground state is in some doubt; see the notes after the results.", "values": {"band_gap_eV": 1.02, "gap_type": "indirect", "least_direct_gap_eV": 1.12, "band_gap_with_spin_orbit_eV": 0.71}, "structure": {"cell": {"a": 7.119, "b": 12.391, "c": 7.841, "beta": 107.79}, "sites": [["Na", "4g", 0, 0.1647, 0], ["Mn", "2c", 0, 0, 0.5], ["Hf", "4h", 0, 0.3316, 0.5], ["Te", "4i", 0.2649, 0, 0.2796], ["Te", "8j", 0.2442, 0.1669, 0.723]], "relaxed_in": "r²SCAN+rVV10", "starting_structure": "a calculated one from the Alexandria database"}, "ground_state": {"method": "r²SCAN+rVV10", "program": "dft", "energy_above_hull_meV_per_atom": 24, "band_gap_eV": 0.7, "band_gap_with_spin_orbit_eV": 0.39, "magnetic_order": "antiferromagnetic"}, "notes_on_the_results": {"notes": ["The gap with spin–orbit coupling is HSE06's, less the 0.31 eV that the coupling takes from the gap in r²SCAN+rVV10 on this structure.", "The remaining notes are on the crystal's structure and ground state.", "The ground state's band edges weren't searched for again with spin–orbit coupling, so its gap with that may be too wide."]}, "run_times": {"this_property": ["HSE06 single point with band energies, 2 runs (22 atoms, 12 k-points, bands at 5 k-points, spin-polarised): 2.1 to 2.4 min each on 32 vCPUs (Intel Xeon).", "PBEsol+U single point, 2 runs (22 atoms, 4 k-points, spin-polarised): 13 to 16 s each on 4 vCPUs (Intel Xeon).", "PBEsol+U search for the lowest filling of the orbitals (22 atoms, 4 k-points, spin-polarised, light settings): 17 s on 4 vCPUs (Intel Xeon).", "Together these used 2.4 vCPU-hours."]}}